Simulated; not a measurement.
{"formula": "Ca8RhPt2", "space_group": "Cm", "property": "plasma frequency and Fermi velocity", "method": {"name": "r²SCAN", "program": "The DFT code and BoltzTraP2 26.3.1", "known_error": "In our tests on 28 metals, its plasma frequencies missed the measured ones by 13% in the median and were mostly too high, most of all in the magnets Fe and FeSn, at 1.7 and 2.6 times the measured."}, "notes": ["BoltzTraP2 interpolated the bands from 1412 irreducible k-points. The sums over the Fermi surface are at 300 K, without spin–orbit coupling. The plasma frequency is Drude's, unscreened. All electrons are taken to have one mean free path λ, which isn't calculated. Correlations that make electrons heavier are left out."], "values": {"plasma_frequency_eV": 2.07, "rms_fermi_velocity_1e5_m_per_s": 3.33, "resistivity_times_mean_free_path_1e-16_ohm_m2": 40.5, "lowest_plasma_frequency_eV": 1.84, "highest_plasma_frequency_eV": 2.37, "resistivity_times_mean_free_path_along_best_axis_1e-16_ohm_m2": 30.6, "resistivity_times_mean_free_path_along_worst_axis_1e-16_ohm_m2": 52.5}, "structure": {"cell": {"a": 8.689, "b": 12.76, "c": 6.211, "beta": 108.58}, "sites": [["Ca", "2a", 0, 0, 0], ["Ca", "2a", 0.29, 0, 0.6145], ["Ca", "4b", 0.1359, 0.2896, 0.7937], ["Ca", "4b", 0.3456, 0.3689, 0.3802], ["Ca", "4b", 0.4395, 0.1334, 0.1852], ["Rh", "2a", 0.6367, 0, 0.9913], ["Pt", "4b", 0.1513, 0.1837, 0.3138]], "relaxed_in": "r²SCAN", "starting_structure": "a calculated one from the Alexandria database"}, "ground_state": {"method": "r²SCAN", "program": "dft", "energy_above_hull_meV_per_atom": 85, "magnetic_order": "none"}, "notes_on_the_results": {"notes": ["The plasma frequency is 2.37 eV at 2° from c, 1.97 along b and 1.84 at 2° from the normal to the bc plane, with a root mean square of 2.07. On their own k-mesh, these sums have 0.44 states per eV and atom at the Fermi level.", "The resistivity times λ is 30.6 × 10⁻¹⁶ Ω m² at 5° from c, 44.6 along b and 52.5 at 5° from the normal to the bc plane, with a harmonic mean of 40.5."]}, "run_times": {"this_property": ["r²SCAN single point with band energies, 7 runs (11 atoms, 150 k-points): from 24 s (bands at 76 k-points) to 68 s (bands at 1,412 k-points) on 16 vCPUs, summing to 4.9 min.", "BoltzTraP2, band interpolation and Boltzmann transport, 4 runs (11 atoms, 6 bands): from 2 s (76 irreducible k-points) to 7 s (1,412 irreducible k-points) on 4 vCPUs (Intel Xeon), summing to 14 s.", "Together these used 79 vCPU-minutes."]}}